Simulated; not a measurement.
{"formula": "La8Mg2Zn", "space_group": "C2/m", "property": "orbital make-up of the electronic states", "method": {"name": "r²SCAN, with Löwdin's projections of the states", "program": "our DFT code", "known_error": "In our tests on 61 crystals, our DFT code and VASP agreed within 0.05 eV on a centre and 1 point on a share nine times in ten, but another choice of orbitals often changes a share by 10 to 60% of itself, and typically moves a centre by 0.1 eV, or by 0.3 for an early metal's d and 0.7 for a metal's p."}, "notes": ["Our DFT code projects the states on free atoms' orbitals, made orthogonal by Löwdin's method, and our own script averages over energy, so counts and shares are approximate.", "A shell's centre is the mean energy of the middle 80% of its filled states, over all its element's atoms, and its marks are the means around their 10% and 90% points. Its count includes its share of the bonds, so a formally empty shell has one too.", "In our tests against measurement (in arXiv:1505.05245 and arXiv:2007.11150), r²SCAN put the d states of Zn and Cd 1.6 to 3.2 eV too high.", "Energies are from the Fermi level, and states are counted down to −12 eV, or −17 for La 5d and Zn 3d. A shell may have gaps between its marks, so its centre is a mean and needn't be a level. Weight in a distant band can pull a mark far out, and the centre too.", "Densities of states are of both spins, and are converged to about 5%, except beside narrow peaks and in dips. Those at the Fermi level are averaged over about 0.1 eV, so beside a steep edge they take in its tail.", "The rest of the states lies in shells that aren't named, such as most elements' outer s, or in no orbital, as between the atoms. Most metals' empty p shells aren't projected on, so their neighbours' counts and shares take in part of that weight.", "The d shell of La is wide enough to take in part of the neighbours' states, so its weight in the filled states and at the Fermi level can be too high.", "The f shell of La is empty in the free atom, so its count is mixed in from other states, and its weight in the filled states and at the Fermi level depends much on the projection."], "structure": {"cell": {"a": 17.128, "b": 5.572, "c": 9.022, "beta": 121.34}, "sites": [["La", "4i", 0.0846, 0, 0.4299], ["La", "4i", 0.1786, 0, 0.952], ["La", "4i", 0.3696, 0, 0.8245], ["La", "4i", 0.426, 0, 0.2805], ["Mg", "4i", 0.2689, 0, 0.3902], ["Zn", "2a", 0, 0, 0]], "relaxed_in": "r²SCAN", "starting_structure": "a calculated one from the Alexandria database"}, "values": {"filled_shells": {"La 5d": {"electrons_per_atom": 2.5, "centre_eV": -0.93, "lower_mark_eV": -2.4, "upper_mark_eV": -0.2}, "La 4f": {"electrons_per_atom": 0.1, "centre_eV": -0.59, "lower_mark_eV": -1.6, "upper_mark_eV": -0.1}, "Zn 3d": {"electrons_per_atom": 10.0, "centre_eV": -6.92, "lower_mark_eV": -7.0, "upper_mark_eV": -6.9}}, "states_at_the_fermi_level_per_eV_per_atom": 1.02, "mean_states_per_eV_per_atom_in_ranges_from_the_fermi_level": {"−1.5 to 0 eV": 1.25, "−0.3 to 0 eV": 1.23, "0 to 0.3 eV": 0.95, "0 to 1.5 eV": 1.43}, "shares_at_the_fermi_level_percent": {"La 5d": 74, "La 4f": 8, "the rest": 18}, "states_at_the_fermi_level_per_eV_per_atom_of_its_element": {"La 5d": 1.04, "La 4f": 0.11, "Zn 3d": 0.011}}, "ground_state": {"method": "r²SCAN", "program": "our DFT code", "energy_above_hull_meV_per_atom": 47, "magnetic_order": "none"}, "notes_on_the_results": {"notes": ["Within 1.5 eV of the Fermi level the density of states, per eV and atom and averaged over about 0.1 eV, is highest (2.34) at the upper end of that range. Within 1.5 eV of the Fermi level it is lowest (0.84) at the lower end of that range."]}, "run_times": {"this_property": ["Our DFT code, r²SCAN single point with density of states (11 atoms, 245 k-points, 1,521-point k-mesh for the density of states): 81 s on 16 vCPUs (AMD EPYC)."]}}